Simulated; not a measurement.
{"material": "amorphous InGaZnO₄", "defect": "holes trapped by the film itself, singly and as a closed-shell pair", "method": "These results are calculated by density functional theory, in the hybrid HSE06 unless a key names another functional. The film is modelled by 6 periodic cells, with no surface, which were chosen from 8 for a low energy and a wide gap. First the learned potential PET-MAD-S 1.6 quenched them from the melt at about 60 K/ps, with springs to keep hot anions from pairing. r²SCAN then aged each by keeping whichever of over 100 local disturbances lowered it, and r²SCAN+rVV10 relaxed it to zero stress. Plain r²SCAN then relaxed its atoms once more. Each site is one cell, with the deepest trap that was found in it at each charge. A pair can lie elsewhere than a single carrier, or switch several bonds, so U needn't be one trap's. Our plane-wave PAW DFT code relaxed each charge at fixed volume and spin, first in r²SCAN (500 eV) from distorted starts and from the neighbouring charges' structures, and then in HSE06 (450 eV) from the best of those, at the k-point (¼, ¼, ¼), with Γ too for the band edges. Spin–orbit coupling and zero-point motion are left out. Charged cells have Kumagai and Oba's correction, and vertical levels that of Gake et al., both in our own code, with the film's dielectric constants from perturbation theory in r²SCAN, at Γ in one to three of its cells.", "known_error": "In our tests, mostly on vacancies, H and main-group guests in oxides and nitrides, a site's thermodynamic level in HSE06 moved by 0.05 eV in VASP at the same structures (root mean square), by 0.2 in a cell four times as large, and by 0.2 with 60% more starts, which moved a mean of six sites by 0.1. Most hardly moved, and a few by 1 eV or more. Those starts moved HSE06's vertical levels by 0.4 eV, and formation energies in both HSE06 and r²SCAN by 0.2, apart from two sites in Si₃N₄. Where we compared them, HSE06's gaps of such cells lay from about 1.5 eV under measured ones (SiO₂ and AlN) to about 1 over (Nb₂O₅), so whether a level near an edge is in a real film's gap isn't settled.", "check_against_measurements": "In HSE06, eleven vertical levels in amorphous oxides were 0.9 eV from measured absorption, photoemission and detrapping energies (root mean square), which misses our bar of 0.6, though an absorption also has the attraction that these leave out. The error in a change was 1.2 eV, against 2.1 for predicting none. HSE06's thermodynamic levels in two silicate glasses failed against redox potentials in melts: under 80% of pairs were in order, and changes were worse than predicting none. A melt compensates each charge and these cells don't, and the errors follow the defect's charge, by about 1 eV for each unit.", "definitions": "A level is the Fermi level at which two relaxed charges are equal in energy, whatever barrier lies between them. A vertical level keeps the atoms of its first charge, and has no attraction between electron and hole. Each method's edges are its own highest filled and lowest empty levels of the same cell with nothing added. They can be tail states, and they and the film's own traps can lie on the miscoordinated atoms that a fast quench leaves. U is the level at which a charge gains an electron less that at which it loses one. A carrier counts as spread if under about half of it lies in a sphere of 15 atoms' volume. So small a cell can't hold a shallow, hydrogen-like state. A state with no unpaired electron is spin-restricted. Each method has its own state of each charge, which is the lowest that it found, except that one with a spread carrier has to be 0.7 eV lower to count. Charges that weren't tried can be lower, as the film itself can trap further carriers. A bond is any contact within 0.45 Å of the covalent radii's sum that no third atom bridges at over 80°. An atom's spin or share is that in its Voronoi cell.", "charges_tried": ["+2", "+1", "0"], "site": "6 of 6", "the_host_cells_atoms_by_number_of_bonds_in_r2scan": {"Ga": {"4": 10, "5": 4, "6": 1}, "In": {"5": 8, "6": 7}, "O": {"3": 29, "4": 31}, "Zn": {"3": 1, "4": 10, "5": 4}}, "structure_before_relaxing_made_from_the_r2scan_host": {"lattice_angstrom": [[10.852, 0.009, 0.116], [0.005, 11.096, 0.023], [0.115, 0.02, 10.898]], "positions_angstrom": {"Ga1": [1.98, 8.16, 0.97], "Ga2": [5.51, 4.21, 3.62], "Ga3": [10.78, 1.68, 2.45], "Ga4": [3.16, 4.22, 8.77], "Ga5": [2.85, 0.72, 4.8], "Ga6": [7.01, 8.14, 6.9], "Ga7": [9.15, 3.21, 10.74], "Ga8": [-0.01, 5.17, 2.72], "Ga9": [3.76, 7.09, 9.47], "Ga10": [5.55, 5.18, 7.57], "Ga11": [4.86, 7.73, 2.02], "Ga12": [4.9, 6.99, 5.09], "Ga13": [1.64, 10.48, 9.37], "Ga14": [3.97, 1.52, 7.95], "Ga15": [0.06, 2.41, 5.04], "In16": [0.74, 5.44, 10.12], "In17": [9.33, 0.13, 10.84], "In18": [3.83, 9.48, 6.91], "In19": [6.89, 8.58, 10.39], "In20": [1.81, 6.89, 6.87], "In21": [9.7, 8.4, 8.48], "In22": [9.42, 7.43, 0.89], "In23": [0.25, 2.29, 8.01], "In24": [10.63, 9.72, 3.07], "In25": [7.03, 9.74, 2.78], "In26": [8.84, 0.07, 5.67], "In27": [7.78, 1.88, 2.81], "In28": [2.65, 11.22, 1.82], "In29": [6.36, 1.34, 10.68], "In30": [6.59, 5.05, 0.94], "O31": [7.24, 0.03, 4.24], "O32": [2.4, 2.44, 8.46], "O33": [6.36, 2.83, 1.26], "O34": [9.89, 6.07, 4.13], "O35": [5.69, 9.21, 1.35], "O36": [6.45, 10.56, 9.72], "O37": [4.61, 5.48, 9.2], "O38": [4.25, 0.77, 0.54], "O39": [7.52, 0.29, 1.38], "O40": [4.84, 8.38, 10.06], "O41": [3.23, 7.75, 5.34], "O42": [2.32, 6.85, 10.66], "O43": [8.4, 1.73, 9.76], "O44": [2.53, 4.11, 10.57], "O45": [-0.14, 0.96, 6.41], "O46": [4.26, 1.05, 6.19], "O47": [8.71, 8.5, 2.8], "O48": [10.74, 3.49, 9.83], "O49": [7.59, 7.55, 8.59], "O50": [2.96, 8.03, 8.11], "O51": [9.97, 6.67, 9.68], "O52": [7.92, 4.44, 10.33], "O53": [2.38, 10.36, 5.8], "O54": [7.41, 1.24, 6.77], "O55": [4.79, 6.08, 1.21], "O56": [9.07, 9.21, 10.45], "O57": [1.63, 5.49, 5.31], "O58": [1.62, 2.02, 1.53], "O59": [10.26, 9.62, 5.09], "O60": [10.41, 0.04, 1.59], "O61": [4.02, 0.57, 3.37], "O62": [1.85, 5.41, 2.53], "O63": [0.33, 8.14, 1.71], "O64": [2.05, 2.44, 4.96], "O65": [2.31, 9.88, 11.06], "O66": [9.35, 2.55, 1.52], "O67": [4.03, 3.65, 2.54], "O68": [5.84, 9.59, 6.77], "O69": [3.09, 8.12, 2.42], "O70": [3.36, 10.88, 8.65], "O71": [6.24, 2.58, 4.07], "O72": [5.53, 6.85, 6.8], "O73": [7.85, 7.39, 5.49], "O74": [10.42, 3.55, 6.54], "O75": [10.58, 7.14, 6.85], "O76": [5.79, 7.75, 3.66], "O77": [4.19, 3.95, 7.16], "O78": [1.3, 11.23, 3.43], "O79": [8.48, 9.68, 7.24], "O80": [10.24, 5.44, 1.14], "O81": [9.61, 1.44, 4.08], "O82": [7.25, 4.56, 7.67], "O83": [7.41, 6.98, 0.69], "O84": [0.5, 0.83, 9.68], "O85": [4.46, 5.23, 4.71], "O86": [0.61, 9.52, 8.22], "O87": [7.01, 5.08, 3.0], "O88": [1.76, 5.32, 8.25], "O89": [5.48, 2.07, 8.86], "O90": [0.21, 3.41, 3.37], "Zn91": [6.93, 10.81, 7.91], "Zn92": [4.45, 10.25, 10.31], "Zn93": [3.23, 5.01, 1.14], "Zn94": [7.74, 6.73, 3.68], "Zn95": [10.51, 5.32, 5.87], "Zn96": [1.59, 2.38, 10.54], "Zn97": [7.19, 2.69, 8.01], "Zn98": [9.67, 7.8, 5.23], "Zn99": [2.2, 3.36, 3.05], "Zn100": [2.99, 4.13, 5.66], "Zn101": [5.96, 1.13, 5.34], "Zn102": [0.63, 10.22, 6.4], "Zn103": [4.82, 1.91, 2.2], "Zn104": [8.26, 5.74, 8.96], "Zn105": [2.43, 6.71, 3.83]}}, "gap_in_hse06_ev": 2.77, "gap_in_r2scan_ev": 1.54, "levels": [{"charges": "+2/+1", "above_valence_edge_in_hse06_ev": 1.9, "below_conduction_edge_in_hse06_ev": 0.87, "above_valence_edge_in_r2scan_ev": 0.48}, {"charges": "+1/0", "above_valence_edge_in_hse06_ev": 0.66, "below_conduction_edge_in_hse06_ev": 2.11, "above_valence_edge_in_r2scan_ev": -0.11}, {"charges": "+2/0", "above_valence_edge_in_hse06_ev": 1.28, "below_conduction_edge_in_hse06_ev": 1.49, "above_valence_edge_in_r2scan_ev": 0.18}], "vertical_levels": [{"from_charge": "+1", "to_charge": "0", "above_valence_edge_in_hse06_ev": 2.4, "below_conduction_edge_in_hse06_ev": 0.37}], "u_by_charge_in_hse06_ev": {"+1": -1.24}, "states_in_hse06": [{"charge": "+2", "unpaired_electrons": 0, "carriers": "bound", "lowest_of_the_charges_tried_at_fermi_levels": "below 1.28 eV", "correction_included_in_hse06_ev": 0.49, "new_bonds_between_anions": ["O33–O67 at 1.45 Å"], "trapped_pairs": [{"what": "two holes, in a new bond", "mainly_on": [{"atom": "O33", "bonds": "O at 1.45, In at 2.15, In at 2.23 Å"}, {"atom": "O67", "bonds": "O at 1.45, Ga at 1.93, Zn at 2.21 Å"}]}], "other_minima": [{"uncorrected_energy_over_this_in_hse06_ev": 0.71, "unpaired_electrons": 0}], "unpaired_electrons_tried_in_either_method": [0], "starts": {"HSE06": 2, "r²SCAN": 15}, "largest_force_ev_per_angstrom": 0.041, "relaxed_positions_of_atoms_that_moved_over_0.15_angstrom": {"Ga1": [1.92, 8.29, 0.89], "Ga2": [5.66, 3.99, 3.65], "Ga5": [3.12, 0.8, 4.84], "Ga11": [4.74, 7.93, 2.07], "Ga12": [4.81, 6.7, 5.11], "In17": [8.5, 0.09, 10.95], "In24": [10.39, 9.74, 2.93], "In25": [7.08, 9.04, 3.65], "In26": [8.98, 0.05, 5.78], "In27": [7.96, 1.66, 3.01], "In28": [2.52, 11.34, 1.68], "In29": [5.85, 1.92, 10.75], "In30": [6.4, 5.29, 0.97], "O31": [7.31, -0.13, 4.31], "O33": [4.98, 3.58, 0.97], "O34": [9.96, 5.94, 4.19], "O35": [5.95, 9.32, 1.81], "O36": [6.57, 10.6, 9.85], "O38": [4.21, 0.59, 0.48], "O39": [6.85, 1.03, 1.37], "O40": [4.79, 8.45, 10.39], "O43": [8.22, 1.85, 9.86], "O45": [0.02, 0.93, 6.41], "O46": [4.41, 1.13, 6.17], "O47": [8.79, 8.21, 2.85], "O50": [3.12, 8.02, 8.1], "O52": [7.72, 4.39, 10.53], "O53": [2.49, 10.38, 5.63], "O54": [7.54, 1.16, 6.91], "O55": [4.65, 6.3, 1.29], "O58": [1.54, 2.09, 1.41], "O60": [9.45, 0.16, 1.83], "O61": [3.89, 0.42, 3.25], "O62": [1.94, 5.27, 2.55], "O63": [0.26, 8.29, 1.54], "O64": [2.2, 2.43, 4.79], "O66": [9.29, 2.71, 1.66], "O67": [4.45, 3.31, 2.3], "O69": [2.95, 8.23, 2.41], "O71": [6.55, 2.55, 4.23], "O72": [5.68, 6.68, 6.69], "O73": [7.8, 7.66, 5.26], "O76": [5.56, 7.6, 3.73], "O78": [0.95, 11.26, 3.01], "O81": [9.63, 1.44, 4.26], "O82": [7.3, 4.51, 7.81], "O85": [4.44, 4.98, 4.55], "Zn92": [4.46, 10.32, 10.07], "Zn93": [3.09, 5.29, 0.95], "Zn94": [8.08, 6.29, 3.77], "Zn95": [10.62, 5.28, 5.98], "Zn97": [7.33, 2.63, 8.14], "Zn99": [2.31, 3.28, 2.84], "Zn101": [6.18, 1.14, 5.48], "Zn102": [0.75, 10.19, 6.28], "Zn103": [5.36, 0.03, 2.11], "Zn104": [8.21, 5.7, 9.13]}}, {"charge": "+1", "unpaired_electrons": 1, "carriers": "bound", "correction_included_in_hse06_ev": 0.13, "atoms_with_most_spin": [{"atom": "O57", "spin": 0.85, "bonds": "Zn at 1.97, Zn at 2.16, In at 2.23 Å"}], "other_minima": [{"uncorrected_energy_over_this_in_hse06_ev": 0.32, "unpaired_electrons": 1}, {"uncorrected_energy_over_this_in_hse06_ev": 0.39, "unpaired_electrons": 1}, {"uncorrected_energy_over_this_in_hse06_ev": 1.16, "unpaired_electrons": 1, "carriers": "some spread over the cell"}], "unpaired_electrons_tried_in_either_method": [1], "starts": {"HSE06": 7, "r²SCAN": 8}, "largest_force_ev_per_angstrom": 0.016, "relaxed_positions_of_atoms_that_moved_over_0.15_angstrom": {"Ga1": [1.92, 8.29, 0.78], "Ga6": [6.88, 8.04, 6.86], "Ga12": [4.63, 6.79, 5.06], "Ga14": [4.0, 1.68, 7.95], "In18": [3.9, 9.73, 7.03], "O41": [2.87, 7.35, 5.14], "O42": [2.24, 6.97, 10.52], "O50": [3.1, 8.03, 7.91], "O53": [2.44, 10.17, 5.71], "O57": [1.61, 5.12, 5.6], "O65": [2.22, 10.01, 10.99], "O69": [3.1, 8.35, 2.2], "O76": [5.55, 7.58, 3.7], "O77": [4.18, 3.76, 7.31], "O85": [4.59, 4.95, 4.95], "Zn94": [7.5, 6.81, 3.7], "Zn95": [10.32, 5.31, 5.94], "Zn100": [3.11, 3.86, 5.69], "Zn105": [2.2, 7.11, 3.4]}}, {"charge": "0", "unpaired_electrons": 0, "lowest_of_the_charges_tried_at_fermi_levels": "above 1.28 eV", "unpaired_electrons_tried_in_either_method": [0], "starts": {"HSE06": 2, "r²SCAN": 3}, "largest_force_ev_per_angstrom": 0.027}]}